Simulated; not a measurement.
{"formula": "Ir2HfSi", "space_group": "Cmcm", "property": "optical response and colour of a metal", "method": {"name": "r²SCAN", "program": "dft", "known_error": "In our tests on 21 metals, its reflectance near 633 nm missed the measured one by 4 percentage points in the median, but by 19 to 28 in copper, TiN and AuAl₂, and in an earlier test by 38 in VN."}, "notes": ["The spectrum is that of independent particles, without local fields or spin–orbit coupling. The free electrons' damping isn't calculated, but taken as 0.1 eV. The transitions between bands are smeared by 0.1 eV, and their lifetimes, which would smooth peaks and dips, are left out.", "A reflectance is a flat surface's at normal incidence, and the colour is that of its mirror reflection in daylight. They and ε are means over polarisations. The film is free-standing and has that mean ε, and the sunlight is AM1.5G. The sphere is far smaller than the wavelength, and a value for a range is a mean over photon energy. The dip is the lowest clear local minimum from 390 to 750 nm, and its place is only rough.", "The lowest plasmon is taken as the first energy at which ε₁ rises through zero with an ε₂ under 2, or under 5 if that zero is sharp. The strongest peak of energy loss can lie far higher. Over 8 eV ε₁ often grazes zero, so the plasmon can be many eV wide, and another zero could have counted. Its energy hasn't been tested against measurement."], "structure": {"cell": {"a": 3.679, "b": 9.636, "c": 6.909}, "sites": [["Ir", "8f", 0, 0.1385, 0.0467], ["Hf", "4c", 0, 0.4437, 0.25], ["Si", "4c", 0, 0.7262, 0.25]], "relaxed_in": "r²SCAN", "starting_structure": "a calculated one from the Open Quantum Materials Database"}, "values": {"unscreened_plasma_energy_of_free_electrons_eV": 3.34, "least_unscreened_plasma_energy_over_polarisations_eV": 2.43, "polarisation_of_plasmon_and_onset": "along a", "lowest_plasmon_eV": 22.95, "interband_onset_eV": null, "reflectance_percent": {"450 nm": 47, "550 nm": 50, "633 nm": 44, "650 nm": 44}, "permittivity_at_633_nm": {"ε1": 10, "ε2": 16}, "dip_in_reflectance": {"wavelength_nm": 680, "reflectance_percent": 43}, "interband_ε2": {"0.5 eV": 57, "0.75 eV": 38, "1 eV": 33, "1.25 eV": 25, "1.5 eV": 19, "2 eV": 16, "3 eV": 17, "5 eV": 11}, "colour_CIELAB": {"L*": 75, "a*": -5, "b*": 1, "C*": 5}, "sunlight_absorbed_by_an_opaque_piece_percent": 48, "daylight_through_a_10_nm_film_percent": 23, "width_of_hyperbolic_range_eV": 0.0, "absorption_of_a_small_sphere_in_water_um2_per_um3": {"400 to 700 nm": 11, "700 to 1350 nm": 6.1}, "mean_interband_ε2_from_800_to_2500_nm": 32}, "ground_state": {"method": "r²SCAN", "program": "dft", "energy_above_hull_meV_per_atom": 23, "magnetic_order": "none"}, "notes_on_the_results": {"notes": ["The free electrons' plasma energy is 3.34 eV (4.5 along a, 2.4 along b and 2.6 along c). The plasmon is given for light polarised along a, where the crystal conducts best. That polarisation's ε₁ first rises through zero at 1.44 eV, but with an ε₂ of 15 that is too damped to count as a plasmon. The lowest zero that is sharp, or has little loss, is the plasmon at 22.95 eV.", "Up to 8 eV, the mean ε₂ of the transitions between bands has a local peak of 21 at 2.3 eV. For light polarised along a, the ε₂ of the transitions between bands is already over 1 at 0.3 eV, the lowest energy that is looked at, so no onset is given. A clear window, in which it stays under 1 just above the plasmon, is looked for only where the plasmon lies under 5 eV.", "At 633 nm, depending on the polarisation, it reflects 48% along a, 40% along b and 45% along c, a contrast of 8 points.", "Between 0.5 and 5 eV, a small sphere of it in water absorbs with its most prominent peak at 1.68 eV, where its cross-section for each volume is 8.9 μm² per μm³ and ε is 2.9 + 14i for the polarisation that absorbs most. By 5 eV that cross-section has risen further, to 42. The sphere's plasmon needs ε₁ near −3.5 and a small ε₂.", "From 5.81 eV to 8 eV, the highest that is looked at, ε₁ is negative for one polarisation and positive for another, and that is the widest of several such stretches. But to count as hyperbolic it has to be larger in size than ε₂ in both, and no such range is 0.05 eV wide. Within that stretch it comes nearest at 7.48 eV, where ε is −1.5 + 7.6i along a, 1.6 + 7.4i along b and −0.29 + 7.9i along c."]}, "run_times": {"this_property": ["r²SCAN single point with independent-particle optics (8 atoms, 540 k-points, 68 empty bands, k·p interpolation between the k-points): 53 min on 4 vCPUs (AMD EPYC)."]}}